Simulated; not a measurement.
{"formula": "MgAg5In2", "space_group": "I4/mmm", "property": "optical response and colour of a metal", "method": {"name": "r²SCAN", "program": "dft", "known_error": "In our tests on 21 metals, its reflectance near 633 nm missed the measured one by 4 percentage points in the median, but by 19 to 28 in copper, TiN and AuAl₂, and in an earlier test by 38 in VN."}, "notes": ["The spectrum is that of independent particles, without local fields or spin–orbit coupling. The free electrons' damping isn't calculated, but taken as 0.1 eV. The transitions between bands are smeared by 0.1 eV, and their lifetimes, which would smooth peaks and dips, are left out.", "A reflectance is a flat surface's at normal incidence, and the colour is that of its mirror reflection in daylight. They and ε are means over polarisations. The film is free-standing and has that mean ε, and the sunlight is AM1.5G. The sphere is far smaller than the wavelength, and a value for a range is a mean over photon energy. The dip is the lowest clear local minimum from 390 to 750 nm, and its place is only rough.", "r²SCAN puts the filled d bands of Ag too high, so any transitions from them begin too low, in a true metal by some tenths of an eV.", "The lowest plasmon is taken as the first energy at which ε₁ rises through zero with an ε₂ under 2, or under 5 if that zero is sharp. The strongest peak of energy loss can lie far higher. Over 8 eV ε₁ often grazes zero, so the plasmon can be many eV wide, and another zero could have counted. Its energy hasn't been tested against measurement."], "structure": {"cell": {"a": 6.281, "c": 7.562}, "sites": [["Mg", "2a", 0, 0, 0], ["Ag", "2b", 0, 0, 0.5], ["Ag", "8f", 0.25, 0.25, 0.25], ["In", "4c", 0, 0.5, 0]], "relaxed_in": "r²SCAN", "starting_structure": "a calculated one from the Alexandria database"}, "values": {"unscreened_plasma_energy_of_free_electrons_eV": 7.82, "least_unscreened_plasma_energy_over_polarisations_eV": 7.68, "polarisation_of_plasmon_and_onset": "none, as they are those of the mean ε", "lowest_plasmon_eV": 8.56, "interband_onset_eV": null, "reflectance_percent": {"450 nm": 62, "550 nm": 78, "633 nm": 85, "650 nm": 85}, "permittivity_at_633_nm": {"ε1": -21, "ε2": 9.3}, "dip_in_reflectance": {"wavelength_nm": 460, "reflectance_percent": 62}, "interband_ε2": {"0.5 eV": 59, "0.75 eV": 21, "1 eV": 25, "1.25 eV": 32, "1.5 eV": 21, "2 eV": 7.9, "3 eV": 7.9, "5 eV": 2.8}, "plasmonic_quality_−ε1/ε2_at_633_nm": 2.3, "colour_CIELAB": {"L*": 91, "a*": 1, "b*": 11, "C*": 12}, "sunlight_absorbed_by_an_opaque_piece_percent": 19, "daylight_through_a_10_nm_film_percent": 34, "width_of_hyperbolic_range_eV": 0.0, "absorption_of_a_small_sphere_in_water_um2_per_um3": {"400 to 700 nm": 18, "700 to 1350 nm": 2.0}, "mean_interband_ε2_from_800_to_2500_nm": 28}, "ground_state": {"method": "r²SCAN", "program": "dft", "energy_above_hull_meV_per_atom": 27, "magnetic_order": "none"}, "notes_on_the_results": {"notes": ["The free electrons' plasma energy is 7.82 eV (7.7 across c and 8.1 along c). With the transitions between bands, the lowest plasmon lies at 8.56 eV, where the mean ε₁ rises through zero and ε₂, with the free electrons' part, is 1.8. By axis, the lowest plasmons are: none under 8 eV across c and 7.87 eV along c.", "Up to 8 eV, the mean ε₂ of the transitions between bands has local peaks of 33 at 1.2 eV and 8.5 at 2.8 eV. It is already over 1 at 0.3 eV, the lowest energy that is looked at, so no onset is given. A clear window, in which it stays under 1 just above the plasmon, is looked for only where the plasmon lies under 5 eV.", "At 633 nm, depending on the polarisation, it reflects 84% across c and 86% along c, a contrast of 3 points by the unrounded values.", "Between 0.5 and 5 eV, a small sphere of it in water absorbs with its most prominent peak at 4.65 eV, where its cross-section for each volume is 169 μm² per μm³ and ε is −3.2 + 2.3i. The sphere's plasmon needs ε₁ near −3.5 and a small ε₂.", "From 7.87 eV to 8 eV, the highest that is looked at, ε₁ is negative for one polarisation and positive for another. But to count as hyperbolic it has to be larger in size than ε₂ in both, and no such range is 0.05 eV wide. Within that stretch it comes nearest at 7.99 eV, where ε is −0.17 + 2.0i across c and 0.02 + 1.8i along c."]}, "run_times": {"this_property": ["r²SCAN single point with independent-particle optics (8 atoms, 384 k-points, 192-point k-mesh for the optics, 111 bands, k·p interpolation between the k-points): 69 s on 4 vCPUs (AMD EPYC)."]}}